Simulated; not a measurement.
{"formula": "AgSeS2O8", "space_group": "C2/m", "property": "vacancy", "of": {"defect": "Ag vacancy", "charge": 0}, "method": {"name": "r²SCAN+rVV10 supercell, relaxed in a fixed cell", "program": "dft", "known_error": "In 25 pure metals the vacancy's energy was 0.3 eV from the measured one on average and up to 1.1 eV off, and five vacancies other than O's in compounds with a gap were 0.2 to 1.1 eV too low; no alloy or metallic compound was checked, and of magnetic compounds only two oxides, whose O vacancies were 0.3 and 0.9 eV too high."}, "notes": ["Only the neutral defect was calculated, though in a crystal with a gap a charged one may cost less.", "The remaining notes are on the crystal's structure and ground state.", "Where the moments lie on non-metals, the gap in r²SCAN+rVV10 can be far narrower than a hybrid functional's.", "r²SCAN+rVV10 can choose the wrong magnetic order, or give one to a crystal that really has none."], "caution": "The crystal's structure or ground state is in some doubt; see the notes after the results.", "values": {"formation_energy_with_its_atom_put_in_its_element_eV": null, "element_as": null, "change_of_net_moment_muB": null}, "structure": {"cell": {"a": 8.766, "b": 5.104, "c": 7.324, "beta": 100.25}, "sites": [["Ag", "2a", 0, 0, 0], ["Se", "2c", 0, 0, 0.5], ["S", "4i", 0.3748, 0, 0.263], ["O", "4i", 0.2907, 0, 0.0751], ["O", "4i", 0.2886, 0, 0.4125], ["O", "8j", 0.0148, 0.2608, 0.7162]], "relaxed_in": "r²SCAN+rVV10", "starting_structure": "a calculated one from the Alexandria database"}, "ground_state": {"method": "r²SCAN+rVV10", "program": "dft", "energy_above_hull_meV_per_atom": 111, "magnetic_order": "antiferromagnetic"}, "notes_on_the_results": {"notes": ["Its energy isn't settled. Of the 63 atoms over 5.1 Å away, it moves 24 by more than the 0.5 Å that is allowed. The largest such move is O's 1.09 Å, so the supercell may be too small for it, or the crystal unstable. The crystal itself has a lower form, into which the defect lets it relax. With the atom put back, the supercell of 96 atoms relaxes to 13 meV per atom under the crystal, or 1.21 eV in all. There O has moved furthest, by 1.31 Å, and to within 0.1 Å the space group is P-1. It changes the moments of atoms over 5.1 Å away by up to 0.5 μB, so the supercell has left the crystal's magnetic state. In a supercell of 96 atoms that repeats every 11.0 Å, the calculation gave −0.02 eV for the vacancy, against fcc Ag (space group Fm-3m). The vacancy is set against the supercell relaxed without it, which lies 1.21 eV under the undistorted crystal. The cell's net moment changed by 1.00 μB. A lone vacancy's energy in this crystal may be very different, so nothing here counts as a value. A learned potential (PET-OMat) finds the crystal itself ready to distort, as DFT does, so DFT started from the undistorted crystal. Other minima weren't looked for, and one may be lower.", "The remaining notes are on the crystal's structure and ground state.", "The crystal's relaxation moved far from the starting structure.", "The crystal's strongest bonds, judged by their lengths, formed layers before its relaxation, and now form a three-dimensional network."]}, "run_times": {"this_property": ["The learned potential PET-OMat, relaxations of a supercell with a vacancy (95 atoms, 1 defect position): 4.1 min on 16 vCPUs (Intel Xeon).", "r²SCAN+rVV10 relaxation in a fixed cell, 2 runs (8 k-points, spin-polarised): 6.7 min (96 atoms, 17 steps) and 7.1 min (95 atoms, 24 steps) on 16 vCPUs (Intel Xeon).", "r²SCAN+rVV10 single point, 4 runs (spin-polarised): from 13 s (24 atoms, 32 k-points) to 3.9 min (96 atoms, 36 k-points) on 16 vCPUs, summing to 6.5 min.", "Together these used 6.5 vCPU-hours.", "Its runs, timed or not, include those on the perfect crystal, but not any shared ones behind its element's energy."]}}